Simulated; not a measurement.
{"formula": "CaWO4", "space_group": "I4_1/a", "property": "the optical frequencies, with the atoms that move in each", "method": {"name": "lattice dynamics at Γ, starting from the crystal as relaxed in SCAN", "program": "VASP 6.6.1", "run_in": "SCAN", "as_run": ["VASP calculated the vibrations at Γ from displacements in SCAN, for the relaxed crystal."], "in_general": "The harmonic frequencies at the zone centre of the primitive cell are calculated in the ground state's own method and magnetic order, for a metal or an insulator. They leave out the longitudinal shift, anharmonicity and the rest of the zone, so they can't show that a crystal is stable. Against 15 or more crystals' measurements, r²SCAN's and HSE06's highest frequency was typically 2 or 3% off, more if soft. Our DFT code gives the force constants, or VASP the forces on displaced atoms, from which our own scripts take them. The scripts impose the crystal's symmetry and the acoustic sum rule, and find the modes."}, "notes": ["VASP calculated the vibrations at Γ from displacements in SCAN, for the relaxed crystal."], "values": {"lowest_optical_vibration_at_Γ_in_cm⁻¹": 86, "highest_vibration_at_Γ_without_the_longitudinal_shift_in_cm⁻¹": 935}, "structure": {"origin_choice": 2, "cell": {"a": 5.229, "c": 11.301}, "sites": [["Ca", "4a", 0, 0.25, 0.125], ["W", "4b", 0, 0.25, 0.625], ["O", "16f", 0.1528, 0.009, 0.7115]], "relaxed_in": "SCAN", "starting_structure": "a measured one from the Crystallography Open Database"}, "notes_on_the_results": {"notes": ["Optical vibrations at Γ in cm⁻¹, each with the element that has the largest share of its kinetic energy: 86 (84% W), 120 (×2, 81% W), 145 (×2, 95% O), 181 (62% Ca), 196 (×2, 94% Ca), 202 (×2, 83% Ca), 218 (100% O), 226 (93% Ca), 243 (75% O), 274 (100% O), 277 (×2, 93% O), 306 (×2, 90% O), 335 (95% O), 336 (100% O), 404 (97% O), 409 (×2, 96% O), 439 (97% O), 443 (100% O), 794 (90% O), 803 (×2, 87% O), 807 (×2, 89% O), 849 (87% O), 929 (100% O), 935 (100% O). In a polar crystal these are the transverse frequencies.", "Each element's frequency in cm⁻¹, if one of its atoms moved in every primitive cell, all in step, with the other atoms held, as a root mean square over sites and directions: Ca 203, W 301 and O 534. The root mean square of all the frequencies at Γ, with the three acoustic ones as zero, is 461 cm⁻¹."]}, "run_times": {"this_calculation": ["VASP, SCAN forces in one displaced cell for Γ phonons, 14 runs (12 atoms, 75 k-points): 62 s to 3.4 min each on 16 vCPUs, summing to 27 min."]}}